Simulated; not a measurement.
{"film": "amorphous SiO₂", "guest": "Co", "method": "Plane-wave PAW DFT in our DFT code, at Γ, in fixed periodic cells with one added atom of the guest. Many starts were proposed by a learned potential, and r²SCAN found every structure here, with a cutoff of 330 eV, coarse grids and a held total spin. Energies are single points at those structures, with a free spin and the program's search for lower electronic states, in r²SCAN, r²SCAN+rVV10 and PBEsol at 570 eV, and in HSE06 and DD-PBE0 at 510 eV. (The cutoffs are smooth, and the program's warnings quote their upper ends, 10% higher.) Another method may prefer another site, spin or path than r²SCAN's. DD-PBE0 is PBE0 with 1/ε∞ of exact exchange, here 0.47. A full shell with a wide gap was tested for a magnetic state only in r²SCAN. There is no spin–orbit coupling, and no thermal or zero-point term. A cell's highest filled and lowest empty Kohn–Sham levels are given where they lie at the guest, shifted for its images, which can put them outside the gap.", "cells": "The film is modelled by 6 periodic cells, with no surface, which were chosen from 12 for a low energy, a wide gap and few dangling bonds. First the learned potential PET-MAD-S 1.6 quenched them from the melt at a median rate of about 80 K/ps, with springs to keep hot anions from pairing. r²SCAN, in an earlier build of our DFT code, then aged each by keeping whichever of over 100 local disturbances lowered it, and r²SCAN+rVV10 relaxed it to zero stress. This record uses 4 of them.", "check_against_measurements": "We found no measured energy of solution or charge level to check these against. Ten ions' bonds in silica, two silicate glasses and As₂Se₃ were a mean of 3.7% from those in X-ray absorption, and mostly too long, which missed our mark of 3%. The measured ions have compensating charges nearby, which these lack, and six are in a glass of another composition.", "known_errors": "Cells scatter by a median 0.14 eV, and in 10 trials another seed's first search moved the stablest energy by a mean of 0.15 eV (each about 6% of a typical one), and at worst by 0.65 eV. In cells four times as large, 9 energies at charge +1 moved by a mean of 0.02 eV (about 1%), 16 at +2 by 0.10 eV (2%), and 10 at higher charges by 0.25 eV (5%), and at worst by 0.53 eV. About a tenth of charged sites have a potential that is centred away from the guest, and can be further off. VASP's r²SCAN, at the same structures, differed from 21 energies of solution by a mean of 0.04 eV (1.5%). A search twice as hard found a site over 0.1 eV lower for 16 of 81 charges, and ended that much higher for 3. Real films have rarer and deeper sites, and other defects, than a few small cells do, and their density may differ.", "film_alone": {"atoms_in_a_cell": {"O": 72, "Si": 36}, "density_g_per_cm3": 2.24, "r²SCAN_permittivity_at_Γ_as_a_median_of_three_cells": {"static": 3.82, "optical": 2.14}, "gap_at_Γ_eV": {"r²SCAN": 6.39, "r²SCAN+rVV10": 6.27, "PBEsol": 5.66, "HSE06": 7.5, "DD-PBE0": 10.58}}, "definitions": "An energy of solution is that of moving one atom from its own crystal (ferromagnetic hcp Co, relaxed in each semilocal method on a dense mesh), or from the vacuum, to the lowest site found in a cell. Any electrons go to or from the middle of that method's gap. A real contact sets another Fermi level, and each eV higher adds the charge × 1 eV, so a negative energy needn't mean that the metal dissolves. A charge is the whole cell's, and needn't be the guest's oxidation state. Its images are corrected by Kumagai and Oba's scheme. Charges from −1 to +3 were tried. A learned potential relaxed over 100 starts in a cell, in its voids and its bonds, and at each charge r²SCAN relaxed the lowest few and some others. The guest replaces no atom, so a slow reaction with the film could end lower. A charge has values only if r²SCAN leaves no loose electron, hole or spin in the film in at least half of the cells, though the film's own bonds may take up or give a pair of electrons. A level under 0 or over the gap lies in a band. Two of the film's atoms count as bonded up to 0.33 Å over their covalent radii's sum, unless both are Si, Ge, B or P and they share two or more N, O or C neighbours. A bond is listed as broken or made only if their distance also changes by over 0.5 Å, and a metal's contacts with metals, Si or Ge aren't listed.", "stablest_charge_at_mid-gap": {"r²SCAN": "+1", "r²SCAN+rVV10": "+1", "PBEsol": "+1", "HSE06": "+1", "DD-PBE0": "+1"}, "its_mean_energy_of_solution_eV": {"from_its_crystal": {"r²SCAN": 2.55, "r²SCAN+rVV10": 2.49, "PBEsol": 3.55}, "from_the_free_atom": {"r²SCAN": -2.07, "r²SCAN+rVV10": -2.4, "PBEsol": -2.27, "HSE06": -1.81, "DD-PBE0": -1.84}}, "references'_moments_μB": {"the_free_atom": 3.0, "an_atom_of_its_crystal": {"r²SCAN": 1.8, "r²SCAN+rVV10": 1.7, "PBEsol": 1.6}}, "mean_charge_levels_over_the_valence_edge_eV": {"r²SCAN": {"+3/+2": -1.15, "+2/+1": 1.88, "+1/0": 3.89, "0/−1": 4.77}, "r²SCAN+rVV10": {"+3/+2": -1.14, "+2/+1": 1.89, "+1/0": 3.89, "0/−1": 4.76}, "PBEsol": {"+3/+2": -1.12, "+2/+1": 1.49, "+1/0": 3.22, "0/−1": 4.42}, "HSE06": {"+3/+2": -0.85, "+2/+1": 2.91, "+1/0": 4.93, "0/−1": 5.71}, "DD-PBE0": {"+3/+2": 0.09, "+2/+1": 5.21, "+1/0": 7.0, "0/−1": 7.96}}, "methods_agree_on": {"the_stablest_charge": true, "the_sign_from_its_crystal": true, "the_sign_from_the_free_atom": true}, "by_charge": {"−1": {"mean_from_its_crystal_eV": {"r²SCAN": 4.83, "r²SCAN+rVV10": 4.88, "PBEsol": 5.53}, "mean_from_the_free_atom_eV": {"r²SCAN": 0.2, "r²SCAN+rVV10": -0.02, "PBEsol": -0.29, "HSE06": 1.33, "DD-PBE0": 2.53}, "r²SCAN_lowest_sites": {"cell 1": {"from_its_crystal_eV": 5.14, "charge_correction_in_that_eV": 0.37, "film's_bonds_changed": {"broken": {"Si–O": 1}}, "neighbours_Å": "O 1.88, Si 2.20", "guest's_Bader_charge_e": 0.3, "cell's_moment_μB": 2.0, "guest's_Hirshfeld_moment_μB": 1.94, "highest_filled_level": {"over_the_film's_valence_edge_eV": 5.18, "share_on_the_guest": 0.9}, "lowest_empty_level": {"over_the_film's_valence_edge_eV": 7.02, "share_on_the_guest": 0.5}, "atoms_within_3.6_Å_of_the_guest_xyz": "O 1.40 1.17 -0.44; Si -0.76 -0.76 1.92; Si 1.11 2.40 0.52; O -0.38 3.03 0.36; O 0.49 -1.59 2.66; O -0.74 1.72 -2.54; O -2.15 -1.70 1.86; O 1.33 2.21 2.10; O -1.19 0.20 3.24; O -1.85 -0.72 -2.84; O -3.01 1.18 -1.41; Si -2.11 0.88 -2.70"}, "cell 2": {"from_its_crystal_eV": 4.51, "charge_correction_in_that_eV": 0.38, "film's_bonds_changed": {"broken": {"Si–O": 1}}, "neighbours_Å": "O 1.87, Si 2.18, O 2.23", "guest's_Bader_charge_e": 0.41, "cell's_moment_μB": 2.0, "guest's_Hirshfeld_moment_μB": 1.9, "highest_filled_level": {"over_the_film's_valence_edge_eV": 5.46, "share_on_the_guest": 0.89}, "atoms_within_3.6_Å_of_the_guest_xyz": "O -0.30 1.64 0.84; Si -0.85 -1.43 -1.41; O 2.06 0.63 -0.58; Si -1.54 2.52 0.46; O 2.52 -1.88 -0.37; O -0.99 -1.74 2.47; O 0.26 -2.63 -1.81; Si 2.22 2.23 -0.86; O -2.12 -2.42 -0.85; O -2.85 1.73 -0.12; Si 3.28 -0.48 -0.59; O -1.58 -0.97 -2.86; O 1.09 2.73 -1.91; Si 1.52 -3.05 -0.91; O -3.20 -1.12 1.14"}, "cell 3": {"from_its_crystal_eV": 4.97, "charge_correction_in_that_eV": 0.37, "film's_bonds_changed": {"broken": {"Si–O": 1}}, "neighbours_Å": "O 1.85, Si 2.17", "guest's_Bader_charge_e": 0.31, "cell's_moment_μB": 2.0, "guest's_Hirshfeld_moment_μB": 1.94, "highest_filled_level": {"over_the_film's_valence_edge_eV": 5.34, "share_on_the_guest": 0.91}, "atoms_within_3.6_Å_of_the_guest_xyz": "O 0.19 0.75 -1.68; Si -1.89 -0.75 0.76; Si -1.10 1.59 -2.04; O -2.81 -1.33 -0.54; O -1.53 2.74 -0.94; O -2.99 0.34 1.46; O -2.02 -2.07 1.80; O -2.45 0.79 -2.48"}, "cell 4": {"from_its_crystal_eV": 4.68, "charge_correction_in_that_eV": 0.4, "film's_bonds_changed": {"broken": {"Si–O": 1}}, "neighbours_Å": "O 1.87, Si 2.17, O 2.38", "guest's_Bader_charge_e": 0.4, "cell's_moment_μB": 2.0, "guest's_Hirshfeld_moment_μB": 1.9, "highest_filled_level": {"over_the_film's_valence_edge_eV": 5.42, "share_on_the_guest": 0.87}, "atoms_within_3.6_Å_of_the_guest_xyz": "O 0.13 1.87 -0.02; Si 0.28 -1.24 -1.76; O 1.46 -0.24 1.87; O -1.05 -0.73 2.35; Si 0.49 2.51 -1.41; Si 0.36 -0.39 3.04; O -2.76 0.99 1.33; O 0.31 -0.35 -3.20; O -2.60 1.47 -1.37; O 1.83 -1.88 -1.99; Si -2.62 -0.43 2.10; O -0.80 -2.42 -2.32; O -0.51 2.14 -2.69; Si 2.96 0.41 1.98; O 2.03 2.26 -1.91"}}}, "0": {"mean_from_its_crystal_eV": {"r²SCAN": 3.25, "r²SCAN+rVV10": 3.25, "PBEsol": 3.94}, "mean_from_the_free_atom_eV": {"r²SCAN": -1.38, "r²SCAN+rVV10": -1.64, "PBEsol": -1.88, "HSE06": -0.63, "DD-PBE0": -0.13}, "r²SCAN_lowest_sites": {"cell 1": {"from_its_crystal_eV": 3.63, "film's_bonds_changed": {"broken": {"Si–O": 1}}, "neighbours_Å": "O 1.78, O 2.04, Si 2.20", "guest's_Bader_charge_e": 0.46, "cell's_moment_μB": 1.0, "guest's_Hirshfeld_moment_μB": 1.15, "highest_filled_level": {"over_the_film's_valence_edge_eV": 3.16, "share_on_the_guest": 0.85}, "lowest_empty_level": {"over_the_film's_valence_edge_eV": 5.08, "share_on_the_guest": 0.5}, "atoms_within_3.6_Å_of_the_guest_xyz": "O -1.15 -0.27 1.34; O 0.60 0.22 -1.94; Si 0.30 1.79 1.25; Si -0.08 1.65 -2.47; O -1.61 1.58 -1.97; O -1.05 2.69 1.17; O 2.25 -1.72 -1.51; Si -1.39 -1.04 2.72; O 0.56 1.50 2.83; Si 1.71 -0.76 -2.68; O 1.49 2.83 0.79; O -2.41 -0.97 -2.20; O 0.84 2.79 -1.81; O 3.40 -0.26 0.42; Si -2.89 0.57 -2.04"}, "cell 2": {"from_its_crystal_eV": 2.95, "film's_bonds_changed": {"broken": {"Si–O": 1}}, "neighbours_Å": "O 1.81, O 2.08, Si 2.30", "guest's_Bader_charge_e": 0.87, "cell's_moment_μB": 3.0, "guest's_Hirshfeld_moment_μB": 2.63, "highest_filled_level": {"over_the_film's_valence_edge_eV": 2.21, "share_on_the_guest": 0.37}, "lowest_empty_level": {"over_the_film's_valence_edge_eV": 4.37, "share_on_the_guest": 0.87}, "atoms_within_3.6_Å_of_the_guest_xyz": "O -0.51 1.57 0.74; O 1.90 0.64 -0.55; Si -1.02 -1.45 -1.46; O 2.38 -1.84 -0.36; O -1.08 -1.68 2.35; Si -1.72 2.54 0.41; O 0.18 -2.53 -1.80; Si 2.07 2.26 -0.86; Si 3.16 -0.45 -0.59; O -2.25 -2.38 -0.83; O 0.93 2.72 -1.91; O -2.99 1.73 -0.19; O -1.72 -0.92 -2.87; Si 1.42 -3.04 -0.92"}, "cell 3": {"from_its_crystal_eV": 3.38, "film's_bonds_changed": {"broken": {"Si–O": 1}}, "neighbours_Å": "O 1.78, O 2.08, Si 2.18, O 2.21", "guest's_Bader_charge_e": 0.54, "cell's_moment_μB": 1.0, "guest's_Hirshfeld_moment_μB": 1.12, "highest_filled_level": {"over_the_film's_valence_edge_eV": 3.15, "share_on_the_guest": 0.86}, "lowest_empty_level": {"over_the_film's_valence_edge_eV": 5.2, "share_on_the_guest": 0.52}, "atoms_within_3.6_Å_of_the_guest_xyz": "O -0.18 -1.38 1.12; O 0.28 0.87 -1.87; Si 1.81 0.47 1.11; O -1.77 -0.48 -1.22; Si -0.94 -0.03 -2.56; O 2.96 -0.27 0.16; Si -0.70 -1.78 2.56; O 1.93 -0.06 2.66; Si 0.57 2.52 -2.07; O 2.26 2.04 1.37; O 1.08 3.09 -0.68"}, "cell 4": {"from_its_crystal_eV": 3.03, "film's_bonds_changed": {"broken": {"Si–O": 1}}, "neighbours_Å": "O 1.81, O 2.17, O 2.29, Si 2.31", "guest's_Bader_charge_e": 0.89, "cell's_moment_μB": 3.0, "guest's_Hirshfeld_moment_μB": 2.58, "highest_filled_level": {"over_the_film's_valence_edge_eV": 2.55, "share_on_the_guest": 0.39}, "lowest_empty_level": {"over_the_film's_valence_edge_eV": 4.54, "share_on_the_guest": 0.81}, "atoms_within_3.6_Å_of_the_guest_xyz": "O 0.39 1.71 -0.45; O 1.34 -0.07 1.71; O -1.11 -0.51 1.93; Si 0.16 -1.15 -2.00; Si 0.20 -0.24 2.86; Si 0.41 2.69 -1.70; O 1.72 -1.70 -2.17; O -2.57 1.51 -1.42; Si -2.74 -0.29 1.90; O 0.12 -0.19 -3.35; O -2.97 1.16 1.21; Si 2.85 0.60 1.81; O -0.95 -2.30 -2.44"}}}, "+1": {"mean_from_its_crystal_eV": {"r²SCAN": 2.55, "r²SCAN+rVV10": 2.49, "PBEsol": 3.55}, "mean_from_the_free_atom_eV": {"r²SCAN": -2.07, "r²SCAN+rVV10": -2.4, "PBEsol": -2.27, "HSE06": -1.81, "DD-PBE0": -1.84}, "r²SCAN_lowest_sites": {"cell 1": {"from_its_crystal_eV": 2.68, "charge_correction_in_that_eV": 0.4, "film's_bonds_changed": "none", "neighbours_Å": "O 2.12, O 2.13, O 2.23, O 2.24", "guest's_Bader_charge_e": 0.82, "cell's_moment_μB": 2.0, "guest's_Hirshfeld_moment_μB": 1.92, "highest_filled_level": {"over_the_film's_valence_edge_eV": 2.93, "share_on_the_guest": 0.94}, "atoms_within_3.6_Å_of_the_guest_xyz": "O 1.10 0.86 -1.59; O -0.81 -0.36 1.93; O -0.52 2.16 -0.18; O -1.93 -1.13 -0.10; Si 0.77 2.44 -1.15; Si -1.92 -1.50 1.49; O 1.10 -2.76 0.69; O -1.58 -0.77 -2.60; Si -2.72 -0.73 -1.47; Si 1.81 0.03 -2.85; Si -0.04 -0.21 3.38; Si -1.53 3.17 0.66"}, "cell 2": {"from_its_crystal_eV": 2.61, "charge_correction_in_that_eV": 0.41, "film's_bonds_changed": "none", "neighbours_Å": "O 2.13, O 2.19, O 2.21, O 2.22, O 2.41", "guest's_Bader_charge_e": 0.82, "cell's_moment_μB": 2.0, "guest's_Hirshfeld_moment_μB": 1.91, "highest_filled_level": {"over_the_film's_valence_edge_eV": 2.92, "share_on_the_guest": 0.91}, "atoms_within_3.6_Å_of_the_guest_xyz": "O -2.04 -0.08 -0.59; O 1.84 1.00 0.62; O -1.31 -0.27 1.76; O 1.14 0.72 -1.76; O 0.71 -1.81 1.42; Si 1.78 1.87 -0.77; Si -0.29 -1.23 2.58; Si -2.72 -0.14 0.95; Si -2.33 -0.31 -2.22; O 0.77 3.10 -0.67; Si 1.44 -0.12 -3.15; Si 3.20 0.39 1.35"}, "cell 3": {"from_its_crystal_eV": 2.44, "charge_correction_in_that_eV": 0.43, "film's_bonds_changed": "none", "neighbours_Å": "O 2.00, O 2.02, O 2.21", "guest's_Bader_charge_e": 0.81, "cell's_moment_μB": 2.0, "guest's_Hirshfeld_moment_μB": 1.93, "highest_filled_level": {"over_the_film's_valence_edge_eV": 2.59, "share_on_the_guest": 0.94}, "lowest_empty_level": {"over_the_film's_valence_edge_eV": 5.12, "share_on_the_guest": 0.68}, "atoms_within_3.6_Å_of_the_guest_xyz": "O -1.34 -1.45 0.35; O 1.17 1.60 0.35; O -0.20 0.33 -2.18; Si -1.69 -1.32 2.00; O 2.40 -0.15 1.74; O -0.48 -0.73 2.90; Si 0.94 2.93 -0.62; Si 2.51 1.38 1.31; Si 1.14 1.03 -2.85; Si -2.49 -1.95 -0.79; O -2.28 -1.13 -2.12; O -0.64 3.27 -0.56; Si -1.50 -0.15 -3.10; O 1.47 2.38 -2.05; O -2.90 -0.30 1.96"}, "cell 4": {"from_its_crystal_eV": 2.48, "charge_correction_in_that_eV": 0.42, "film's_bonds_changed": "none", "neighbours_Å": "O 2.06, O 2.08, O 2.11, O 2.21", "guest's_Bader_charge_e": 0.82, "cell's_moment_μB": 2.0, "guest's_Hirshfeld_moment_μB": 1.9, "highest_filled_level": {"over_the_film's_valence_edge_eV": 3.13, "share_on_the_guest": 0.92}, "atoms_within_3.6_Å_of_the_guest_xyz": "O -0.59 -1.26 -1.52; O 0.79 -1.13 1.55; O 0.03 1.83 1.06; O -1.96 0.99 -0.18; O 0.23 0.86 -2.68; Si -1.56 2.20 0.85; Si -0.91 -0.30 -2.83; O -0.87 -2.93 0.53; Si -1.28 -2.67 -1.00; Si 1.47 2.22 1.70; Si 0.15 -2.66 1.72; Si 1.35 -0.47 2.97; O 1.99 0.95 2.58; Si -3.07 1.07 -1.39; O -2.38 0.34 -2.65; O 2.57 2.44 0.56"}}}, "+2": {"mean_from_its_crystal_eV": {"r²SCAN": 3.87, "r²SCAN+rVV10": 3.73, "PBEsol": 4.89}, "mean_from_the_free_atom_eV": {"r²SCAN": -0.76, "r²SCAN+rVV10": -1.16, "PBEsol": -0.93, "HSE06": -0.97, "DD-PBE0": -1.76}, "r²SCAN_lowest_sites": {"cell 1": {"from_its_crystal_eV": 4.04, "charge_correction_in_that_eV": 1.71, "film's_bonds_changed": "none", "neighbours_Å": "O 1.98, O 2.10, O 2.10, O 2.10, O 2.13", "guest's_Bader_charge_e": 1.39, "cell's_moment_μB": 3.0, "guest's_Hirshfeld_moment_μB": 2.67, "highest_filled_level": {"over_the_film's_valence_edge_eV": -1.49, "share_on_the_guest": 0.74}, "lowest_empty_level": {"over_the_film's_valence_edge_eV": 0.94, "share_on_the_guest": 0.88}, "atoms_within_3.6_Å_of_the_guest_xyz": "O -1.46 -1.00 0.89; O 1.95 -0.13 -0.76; O -1.46 1.48 -0.29; O -0.76 -0.13 -1.96; O 1.11 1.71 0.64; Si 2.18 1.53 -0.60; Si -1.64 1.26 -1.91; Si -0.73 -2.34 1.63; O 0.14 -3.02 0.46; Si 0.55 2.28 2.11; O 0.52 0.94 2.99; O 0.24 -1.69 2.71; Si 2.36 -1.54 -1.59; Si -0.48 -1.53 -2.81; Si -3.05 -0.44 1.09; Si -2.18 2.27 0.98; O 1.08 -1.84 -2.53; O 1.62 2.21 -1.94; O -0.96 2.81 1.86; O -2.96 1.05 1.70"}, "cell 2": {"from_its_crystal_eV": 3.79, "charge_correction_in_that_eV": 1.68, "film's_bonds_changed": "none", "neighbours_Å": "O 2.00, O 2.03, O 2.03, O 2.17, O 2.29", "guest's_Bader_charge_e": 1.43, "cell's_moment_μB": 3.0, "guest's_Hirshfeld_moment_μB": 2.68, "highest_filled_level": {"over_the_film's_valence_edge_eV": -1.45, "share_on_the_guest": 0.83}, "lowest_empty_level": {"over_the_film's_valence_edge_eV": 0.83, "share_on_the_guest": 0.89}, "atoms_within_3.6_Å_of_the_guest_xyz": "O -0.33 -0.91 -1.75; O -1.44 1.38 -0.36; O 1.83 -0.70 0.53; O -0.21 -1.50 1.55; O -0.41 1.32 1.83; O 1.35 1.00 -1.97; Si 1.34 -1.26 2.02; Si 0.18 0.29 -2.83; Si -1.84 1.85 1.19; O -2.72 -1.51 1.09; Si -2.01 1.98 -1.83; Si -1.66 -1.92 2.24; O -1.18 1.15 -2.96; Si 3.10 -1.33 -0.36; O 1.43 -0.09 3.08; Si -0.97 -2.39 -2.20; Si 0.57 1.29 3.18; O -0.57 -3.37 -1.00"}, "cell 3": {"from_its_crystal_eV": 3.84, "charge_correction_in_that_eV": 1.65, "film's_bonds_changed": "none", "neighbours_Å": "O 1.99, O 2.01, O 2.04, O 2.06", "guest's_Bader_charge_e": 1.4, "cell's_moment_μB": 3.0, "guest's_Hirshfeld_moment_μB": 2.68, "lowest_empty_level": {"over_the_film's_valence_edge_eV": 0.94, "share_on_the_guest": 0.87}, "atoms_within_3.6_Å_of_the_guest_xyz": "O -0.84 1.67 0.67; O 0.60 -1.33 1.39; O -1.14 -0.95 -1.39; O 1.81 0.83 -0.53; O 1.29 -1.09 -2.17; Si 2.50 -0.50 -1.28; O -2.96 0.59 -0.50; Si -2.55 1.52 0.76; Si -0.21 -1.34 -2.75; Si 1.72 -2.45 0.76; Si 0.17 2.78 1.49; Si -0.54 -1.73 2.61; O 2.79 -1.53 -0.06; Si -2.83 -0.85 -1.25; O -1.81 -2.13 1.74; Si 2.19 2.48 -0.68; O 0.92 -3.30 -0.34; O 1.46 3.11 0.59; O -2.68 0.73 2.12"}, "cell 4": {"from_its_crystal_eV": 3.79, "charge_correction_in_that_eV": 1.67, "film's_bonds_changed": "none", "neighbours_Å": "O 1.99, O 2.00, O 2.03, O 2.05", "guest's_Bader_charge_e": 1.41, "cell's_moment_μB": 3.0, "guest's_Hirshfeld_moment_μB": 2.68, "lowest_empty_level": {"over_the_film's_valence_edge_eV": 0.84, "share_on_the_guest": 0.88}, "atoms_within_3.6_Å_of_the_guest_xyz": "O 1.14 -0.91 1.35; O -0.29 -0.96 -1.73; O 0.36 1.84 0.78; O -1.67 1.14 -0.35; O -0.57 -2.44 0.30; Si -1.21 2.41 0.65; Si -0.98 -2.43 -1.27; Si 0.49 -2.46 1.52; Si -0.59 -0.02 -3.10; O 0.57 1.10 -2.96; Si 1.72 -0.27 2.81; Si 1.79 2.37 1.46; Si -2.78 1.29 -1.60; O 2.34 1.14 2.37; O -2.05 0.61 -2.87"}}}, "+3": {"mean_from_its_crystal_eV": {"r²SCAN": 8.21, "r²SCAN+rVV10": 8.01, "PBEsol": 8.84}, "mean_from_the_free_atom_eV": {"r²SCAN": 3.58, "r²SCAN+rVV10": 3.11, "PBEsol": 3.02, "HSE06": 3.62, "DD-PBE0": 3.43}, "r²SCAN_lowest_sites": {"cell 1": {"from_its_crystal_eV": 8.6, "charge_correction_in_that_eV": 3.48, "film's_bonds_changed": {"broken": {"Si–O": 1}, "made": {"Si–O": 1}}, "neighbours_Å": "O 1.73, O 1.96, O 2.10, O 2.10", "guest's_Bader_charge_e": 1.67, "cell's_moment_μB": 4.0, "guest's_Hirshfeld_moment_μB": 2.99, "lowest_empty_level": {"over_the_film's_valence_edge_eV": -2.03, "share_on_the_guest": 0.64}, "atoms_within_3.6_Å_of_the_guest_xyz": "O -0.68 -1.45 -0.65; O 1.95 -0.22 0.10; O -0.18 1.38 -1.56; O 0.46 -0.47 1.99; Si 2.09 -0.73 1.70; O 0.11 3.03 0.28; O 1.89 0.05 -2.40; O -2.01 -0.42 2.35; Si 0.57 0.77 -3.01; Si 2.96 0.25 -1.21; Si -0.64 2.96 -1.14; Si -0.91 -2.99 -1.19; Si -0.70 -0.48 3.26; O -2.78 -0.62 -2.08; O -0.57 -0.21 -3.54"}, "cell 2": {"from_its_crystal_eV": 7.94, "charge_correction_in_that_eV": 3.4, "film's_bonds_changed": {"broken": {"Si–O": 2}, "made": {"Si–O": 2}}, "neighbours_Å": "O 1.71, O 1.99, O 2.01, O 2.20, O 2.23", "guest's_Bader_charge_e": 1.65, "cell's_moment_μB": 4.0, "guest's_Hirshfeld_moment_μB": 2.96, "lowest_empty_level": {"over_the_film's_valence_edge_eV": -1.48, "share_on_the_guest": 0.67}, "atoms_within_3.6_Å_of_the_guest_xyz": "O 0.01 0.59 -1.60; O 0.68 -1.87 -0.02; O -0.68 1.56 1.07; O 2.20 0.03 0.02; O -1.51 -1.29 1.00; Si -0.75 -2.67 0.39; Si 2.34 -1.61 0.09; Si 0.33 2.92 0.86; O 1.79 2.33 1.02; Si 0.60 0.66 -3.17; Si 2.94 1.51 0.23; Si -2.19 1.97 1.64; O 1.75 -0.05 3.02; O -0.03 3.44 -0.59; O -1.40 -3.11 -0.99; Si -3.06 -0.91 1.59; O -3.08 0.69 1.72"}, "cell 3": {"from_its_crystal_eV": 8.19, "charge_correction_in_that_eV": 2.97, "film's_bonds_changed": "none", "neighbours_Å": "O 1.98, O 2.01, O 2.03, O 2.05", "guest's_Bader_charge_e": 1.44, "cell's_moment_μB": 4.0, "guest's_Hirshfeld_moment_μB": 2.74, "atoms_within_3.6_Å_of_the_guest_xyz": "O -0.84 1.65 0.69; O 0.59 -1.32 1.39; O -1.14 -0.95 -1.38; O 1.80 0.83 -0.52; O 1.29 -1.09 -2.16; Si 2.50 -0.50 -1.27; Si -0.20 -1.34 -2.74; O -2.96 0.59 -0.49; Si -2.55 1.52 0.76; Si 1.72 -2.45 0.77; Si 0.17 2.78 1.51; Si -0.54 -1.73 2.61; O 2.79 -1.53 -0.05; Si -2.83 -0.85 -1.24; O -1.82 -2.13 1.75; Si 2.18 2.48 -0.67; O 0.91 -3.30 -0.33; O 1.45 3.11 0.60; O -2.71 0.74 2.13; O -0.72 2.07 -2.85"}, "cell 4": {"from_its_crystal_eV": 8.1, "charge_correction_in_that_eV": 2.95, "film's_bonds_changed": "none", "neighbours_Å": "O 1.98, O 1.99, O 2.02, O 2.04, O 2.46", "guest's_Bader_charge_e": 1.46, "cell's_moment_μB": 4.0, "guest's_Hirshfeld_moment_μB": 2.73, "highest_filled_level": {"over_the_film's_valence_edge_eV": -2.23, "share_on_the_guest": 0.44}, "atoms_within_3.6_Å_of_the_guest_xyz": "O 1.16 -0.89 1.34; O -0.29 -0.91 -1.74; O 0.38 1.83 0.77; O -1.65 1.16 -0.35; O -0.55 -2.38 0.28; Si -1.18 2.42 0.64; Si -0.98 -2.38 -1.29; Si 0.50 -2.44 1.51; Si -0.57 0.03 -3.11; O 0.59 1.15 -2.98; Si 1.75 -0.25 2.80; Si 1.82 2.37 1.44; Si -2.77 1.32 -1.60; O 2.37 1.15 2.36; O -2.04 -0.18 2.93; O -2.04 0.67 -2.88"}}}}, "doubts": ["Some of these results are doubtful; see the notes after them."], "notes_on_the_results": {"doubts": ["At charge 0 in cell 1, the state in DD-PBE0 has a moment of about 3 μB, but the structure was found with 1.", "At charge 0 in cell 3, the state in DD-PBE0 has a moment of about 3 μB, but the structure was found with 1.", "At charge 0, the cells' sites rank quite differently in PBEsol and DD-PBE0 than in r²SCAN, so the mean there is probably too high, and its levels unsure.", "At charge +3 in cell 3, in r²SCAN, r²SCAN+rVV10, PBEsol, HSE06 and DD-PBE0, a hole lies in the film, or in a new bond between its anions.", "At charge +3 in cell 3, the program questions the state or energy in HSE06 (gap_may_close).", "At charge +3 in cell 4, in r²SCAN, r²SCAN+rVV10, PBEsol, HSE06 and DD-PBE0, a hole lies in the film, or in a new bond between its anions.", "At charge +3 in cell 4, the program questions the state or energy in HSE06 (gap_may_close).", "At charge +3, the cells' sites rank quite differently in DD-PBE0 than in r²SCAN, so the mean there is probably too high, and its levels unsure."]}, "run_times": ["the guest's starting places, by geometry alone, 4 runs: 10 to 14 s each on 4 vCPUs (AMD EPYC).", "relaxations with a learned potential, and not DFT, 40 runs (109 atoms): 4 to 29 s each on one shared H100.", "relaxations at each charge, in r²SCAN at the searches' cutoff, in our DFT code, 2 runs (109 atoms): 339 to 344 s each on one H100.", "single points in r²SCAN, then r²SCAN+rVV10, then PBEsol, with the search for lower states, in our DFT code, 24 runs (108 to 109 atoms): 39 to 330 s each on 8 vCPUs (AMD EPYC).", "single points in HSE06, then DD-PBE0, with the search for lower states, in our DFT code, 24 runs (108 to 109 atoms): 13 to 112 s each on one H200.", "relaxations of the film with the guest taken out, in r²SCAN at the searches' cutoff, in our DFT code, 4 runs (108 atoms): 178 to 637 s each on 4 vCPUs (AMD EPYC).", "relaxations at each charge, in r²SCAN at the searches' cutoff, in our DFT code, 2 runs (109 atoms): 286 to 367 s each on one H200.", "relaxations at each charge, in r²SCAN at the searches' cutoff, in our DFT code, 2 runs (109 atoms): 1,475 to 1,735 s each on 4 vCPUs (AMD EPYC).", "the free atom in r²SCAN, in our DFT code (1 atoms): 367 s on 8 vCPUs (AMD EPYC).", "the free atom in r²SCAN+rVV10, in our DFT code (1 atoms): 169 s on 8 vCPUs (AMD EPYC).", "the free atom in PBEsol, in our DFT code (1 atoms): 37 s on 8 vCPUs (AMD EPYC).", "the free atom in HSE06, in our DFT code (1 atoms): 197 s on 8 vCPUs (AMD EPYC).", "the free atom in DD-PBE0, in our DFT code (1 atoms): 242 s on 8 vCPUs (AMD EPYC).", "the guest's own crystal, relaxed in r²SCAN, in our DFT code (2 atoms): 24 s on 8 vCPUs (AMD EPYC).", "the guest's own crystal, relaxed in r²SCAN+rVV10, in our DFT code (2 atoms): 17 s on 8 vCPUs (AMD EPYC).", "the guest's own crystal, relaxed in PBEsol, in our DFT code (2 atoms): 10 s on 8 vCPUs (AMD EPYC)."]}